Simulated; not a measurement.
{"formula": "Sc2TiAl", "space_group": "P4/mmm", "property": "orbital make-up of the electronic states", "method": {"name": "r²SCAN, with Löwdin's projections of the states", "program": "our DFT code", "known_error": "In our tests on 61 crystals, our DFT code and VASP agreed within 0.05 eV on a centre and 1 point on a share nine times in ten, but another choice of orbitals often changes a share by 10 to 60% of itself, and typically moves a centre by 0.1 eV, or by 0.3 for an early metal's d and 0.7 for a metal's p."}, "notes": ["Our DFT code projects the states on free atoms' orbitals, made orthogonal by Löwdin's method, and our own script averages over energy, so counts and shares are approximate.", "A shell's centre is the mean energy of the middle 80% of its filled states, over all its element's atoms, and its marks are the means around their 10% and 90% points. Its count includes its share of the bonds, so a formally empty shell has one too.", "Energies are from the Fermi level, and states are counted down to −17 eV. A shell may have gaps between its marks, so its centre is a mean and needn't be a level. Weight in a distant band can pull a mark far out, and the centre too.", "Densities of states are of both spins, and are converged to about 5%, except beside narrow peaks and in dips. Those at the Fermi level are averaged over about 0.1 eV, so beside a steep edge they take in its tail.", "The rest of the states lies in shells that aren't named, such as most elements' outer s, or in no orbital, as between the atoms. Most metals' empty p shells aren't projected on, so their neighbours' counts and shares take in part of that weight.", "The d shell of Sc is wide enough to take in part of the neighbours' states, so its weight in the filled states and at the Fermi level can be too high.", "The remaining notes are on the crystal's structure and ground state.", "r²SCAN can give a metal moments that are too large, or that the real one lacks, and can choose the wrong order."], "caution": "The crystal's structure or ground state is in some doubt; see the notes after the results.", "structure": {"cell": {"a": 4.372, "c": 4.24}, "sites": [["Sc", "2e", 0, 0.5, 0.5], ["Ti", "1a", 0, 0, 0], ["Al", "1c", 0.5, 0.5, 0]], "relaxed_in": "r²SCAN", "starting_structure": "a calculated one from the Alexandria database"}, "values": {"filled_shells": {"Sc 3d": {"electrons_per_atom": 1.9, "centre_eV": -1.37, "lower_mark_eV": -3.4, "upper_mark_eV": -0.3}, "Ti 3d": {"electrons_per_atom": 2.9, "centre_eV": -1.18, "lower_mark_eV": -2.6, "upper_mark_eV": -0.4}, "Al 3p": {"electrons_per_atom": 2.8, "centre_eV": -2.04, "lower_mark_eV": -3.8, "upper_mark_eV": -0.9}}, "states_at_the_fermi_level_per_eV_per_atom": 0.61, "mean_states_per_eV_per_atom_in_ranges_from_the_fermi_level": {"−1.5 to 0 eV": 1.03, "−0.3 to 0 eV": 0.6, "0 to 0.3 eV": 0.75, "0 to 1.5 eV": 1.11}, "shares_at_the_fermi_level_percent": {"Sc 3d": 55, "Ti 3d": 27, "Al 3p": 9, "the rest": 9}, "states_at_the_fermi_level_per_eV_per_atom_of_its_element": {"Sc 3d": 0.66, "Ti 3d": 0.65, "Al 3p": 0.23}}, "ground_state": {"method": "r²SCAN", "program": "our DFT code", "energy_above_hull_meV_per_atom": 59, "magnetic_order": "ferromagnetic", "kind_of_order_is_decided_in_this_method": false}, "notes_on_the_results": {"notes": ["Within 1.5 eV of the Fermi level the density of states, per eV and atom and averaged over about 0.1 eV, is highest (1.66) at −1.45 eV. It stays above half of that from −1.63 to −0.58 eV, which reaches beyond those 1.5 eV. Within 1.5 eV of the Fermi level it is lowest (0.55) at −0.40 eV.", "The remaining notes are on the crystal's structure and ground state.", "The magnetic order is undecided, since the lowest states are too close to rank with confidence."]}, "run_times": {"this_property": ["Our DFT code, r²SCAN single point with density of states (4 atoms, 576 k-points, 3,600-point k-mesh for the density of states, spin-polarised): 53 s on 4 vCPUs (Intel Xeon)."]}}